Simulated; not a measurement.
{"formula": "Zn5Te4Se", "space_group": "P3m1", "property": "refractive index and optical absorption", "method": {"name": "r²SCAN+rVV10 by independent particles, moved to HSE06's gap, without excitons, local fields, phonons or spin–orbit coupling", "program": "dft", "known_error": "In our tests on 54 crystals with direct gaps over 1.2 eV, it missed the refractive index measured below the gap by 3% on average, while Abbe numbers were about a quarter too high, and absorption near the edge was often only half the measured."}, "notes": ["If p, d or f levels of Te form a band edge, spin–orbit coupling mixes them, which can brighten a weak or forbidden transition, though not one that parity forbids, and can shrink the spread between polarisations.", "The onsets share the error of HSE06's gap. In our tests on 150 semiconductors to which it gave 1 to 4 eV, HSE06 missed the measured gap by 0.3 eV on average, and was up to about 1 eV too narrow in ionic ones.", "The remaining notes are on the crystal's structure and ground state.", "Without spin–orbit coupling, a narrow gap in r²SCAN+rVV10 of a compound of Sb, Te, Hg or Tl can be too wide as well as too narrow.", "With spin–orbit coupling a gap in r²SCAN+rVV10 is usually too narrow, so it needn't be nearer the real one than the gap without."], "caution": "Some of these results are doubtful; see the notes after them.", "values": {"refractive_index_at_long_wavelengths": 2.67, "electronic_permittivity": 7.14, "refractive_index_at_589_nm": 2.89, "refractive_index_at_589_nm_by_polarisation": {"across c": 2.87, "along c": 2.93}, "birefringence_at_long_wavelengths": 0.036, "birefringence_at_589_nm": 0.063, "abbe_number": null, "onset_of_direct_absorption_at_1_per_μm_eV": 1.93, "onset_above_band_gap_eV": 0.42, "onset_of_direct_absorption_at_10_per_μm_eV": 3.55, "direct_absorption_at_589_nm_per_μm": 1.3, "efficiency_of_an_ideal_solar_cell_0.5_μm_thick_by_direct_absorption_percent": 18.6}, "structure": {"cell": {"a": 4.231, "c": 34.802}, "sites": [["Zn", "1a", 0, 0, 0], ["Zn", "1a", 0, 0, 0.193], ["Zn", "1a", 0, 0, 0.3863], ["Zn", "1a", 0, 0, 0.5911], ["Zn", "1a", 0, 0, 0.7955], ["Zn", "1b", "1/3", "2/3", 0.1024], ["Zn", "1b", "1/3", "2/3", 0.2957], ["Zn", "1b", "1/3", "2/3", 0.4888], ["Zn", "1b", "1/3", "2/3", 0.6933], ["Zn", "1b", "1/3", "2/3", 0.8978], ["Te", "1a", 0, 0, 0.0756], ["Te", "1a", 0, 0, 0.2689], ["Te", "1a", 0, 0, 0.4622], ["Te", "1a", 0, 0, 0.6666], ["Te", "1a", 0, 0, 0.8711], ["Te", "1b", "1/3", "2/3", 0.5644], ["Te", "1b", "1/3", "2/3", 0.7689], ["Te", "1b", "1/3", "2/3", 0.9733], ["Se", "1b", "1/3", "2/3", 0.1728], ["Se", "1b", "1/3", "2/3", 0.3661]], "relaxed_in": "r²SCAN+rVV10", "starting_structure": "a calculated one from the Alexandria database"}, "ground_state": {"method": "r²SCAN+rVV10", "program": "dft", "energy_above_hull_meV_per_atom": 23, "magnetic_order": "none"}, "notes_on_the_results": {"notes": ["Every transition is moved up by 0.49 eV, which makes the least direct gap 1.51 eV, as in HSE06. That is also its band gap.", "The transition across r²SCAN+rVV10's least direct gap, at Γ, is weak: its Kane energy 2|p|²/m is 0.86 eV, as a mean over polarisations (1.3 across c and 0.00 along c). That is summed over the 2 transitions within about 0.03 eV of the lowest. The first transition at that point whose mean Kane energy is 1 eV or more lies 0.34 eV higher.", "Direct absorption that is under 1 per μm, but can still matter in a thick piece, begins at the least direct gap of 1.51 eV.", "Some polarisation reaches 1 per μm at 1.87 eV, and at 2.63 eV all of them do, a spread of 0.76 eV. By axis, it is first reached at 2.63 eV across c and 1.87 eV along c.", "Up to 9 eV, the mean ε₂, smoothed, has peaks of 16 at 4.9 eV and 12 at 6.2 eV.", "Light of 589 nm lies above the direct gap, so the index there is the real part of a complex one, which we haven't tested and which can change fast with the wavelength. The mean index rises by 0.1415 from 656 to 486 nm, for an Abbe number of 13.4, which doesn't count, since the crystal absorbs at or near those wavelengths.", "Sunlight (AM1.5G) offers 28.6 mA/cm² above the band gap of 1.51 eV, of which a film 500 nm thick on a mirror, with no reflection at its front, absorbs 16.9. With only the radiative loss of a perfect absorber with that gap, a film's efficiency would be 18.6%.", "Spin–orbit coupling, which is left out, narrows the least direct gap by 0.31 eV, and may move the onsets by as much. The absorption at 589 nm could then be much stronger. A solar cell's efficiency could be far from this one.", "The remaining notes are on the crystal's structure and ground state.", "The ground state's band edges weren't searched for again with spin–orbit coupling, so its gap with that may be too wide."]}, "run_times": {"this_property": ["HSE06 single point with band energies (20 atoms, 49 k-points, bands at 1 k-point): 47 s on 32 vCPUs (AMD EPYC).", "r²SCAN+rVV10 single point with independent-particle optics, 2 runs (20 atoms, 49 k-points): 3.1 min (1 k-point for the optics, 31 empty bands) and 26 min (97 empty bands) on 4 vCPUs (Intel Xeon).", "Together these used 2.4 vCPU-hours."]}}